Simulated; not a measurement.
{"formula": "LiSrLa7Co2O16", "space_group": "P1", "property": "Bader charges", "method": {"name": "r²SCAN+U (U = 2.3 eV on Co), with Bader's analysis of the density", "program": "our DFT code", "known_error": "In our tests on over 100 crystals, our DFT code's and VASP's mean charges of an element differed by 0.01 e in the median, and by about 0.3 e at most, in perchlorates, where our DFT code's match a calculation with all the electrons."}, "notes": ["Sites are numbered by element in the order of the structure's list, and are given only where an element's atoms differ by 0.05 e or more.", "A Bader charge is not an oxidation state: in a salt it's usually smaller, and in an alloy it also counts how the atoms share the space.", "Our own script averages the atoms' charges, and gives any maximum of the density on a bond between two like atoms of a non-metal or metalloid to those atoms.", "The remaining notes are on the crystal's structure and ground state.", "In our tests on oxides, the gap in r²SCAN with a U missed measured ones by 0.5 eV on average, and was about as often too wide as too narrow.", "r²SCAN+U can choose the wrong magnetic order, or give one to a crystal that really has none."], "structure": {"cell": {"a": 6.879, "b": 7.55, "c": 7.552, "alpha": 90.71, "beta": 105.67, "gamma": 105.75}, "sites": [["Li", "1a", -0.0162, -0.0041, -0.0039], ["Sr", "1a", 0.7276, 0.1781, 0.6867], ["La", "1a", 0.2678, 0.3265, 0.8054], ["La", "1a", 0.2715, 0.3221, 0.3221], ["La", "1a", 0.2783, 0.8232, 0.3175], ["La", "1a", 0.2843, 0.8153, 0.8188], ["La", "1a", 0.7308, 0.1885, 0.1928], ["La", "1a", 0.7307, 0.6762, 0.1877], ["La", "1a", 0.7407, 0.6742, 0.6784], ["Co", "1a", 0.0053, 0.9992, 0.5035], ["Co", "1a", 0.0059, 0.4999, 0.0026], ["O", "1a", 0.0112, 0.5083, 0.2449], ["O", "1a", 0.0002, 0.9964, 0.2587], ["O", "1a", 0.0139, 0.7605, 0.498], ["O", "1a", 0, 0.2388, 0.5035], ["O", "1a", 0.0125, 0.2593, 0.0046], ["O", "1a", 0.0046, 0.7428, 0.004], ["O", "1a", 0.0146, 0.0009, 0.748], ["O", "1a", 0.0057, 0.4985, 0.7618], ["O", "1a", 0.3197, 0.0821, 0.5777], ["O", "1a", 0.3237, 0.5839, 0.078], ["O", "1a", 0.3702, 0.0724, 0.1155], ["O", "1a", 0.3826, 0.5763, 0.6129], ["O", "1a", 0.6267, 0.4286, 0.3828], ["O", "1a", 0.6453, 0.907, 0.918], ["O", "1a", 0.6826, 0.9099, 0.4237], ["O", "1a", 0.6851, 0.4192, 0.9304]], "relaxed_in": "r²SCAN+U (U = 2.3 eV on Co)", "starting_structure": "a calculated one from the Materials Project"}, "values": {"mean_charges_e": {"Li": 0.89, "Sr": 1.59, "La": 2.11, "Co": 1.6, "O": -1.28}, "charges_of_unlike_sites_e": {"O1": -1.17, "O2": -1.25, "O3": -1.17, "O4": -1.18, "O5": -1.25, "O6": -1.24, "O7": -1.25, "O8": -1.18, "O9": -1.3, "O10": -1.29, "O11": -1.39, "O12": -1.37, "O13": -1.37, "O14": -1.43, "O15": -1.31, "O16": -1.31}, "mean_basin_volumes_Å3": {"Li": 2.7, "Sr": 16.2, "La": 17.7, "Co": 6.5, "O": 12.9}}, "ground_state": {"method": "r²SCAN+U", "program": "our DFT code", "energy_above_hull_meV_per_atom": 22, "magnetic_order": "ferrimagnetic"}, "notes_on_the_results": {"notes": ["The remaining notes are on the crystal's structure and ground state.", "Its opposed Co moments are equal, as in an antiferromagnet, and it counts as ferrimagnetic only because no symmetry relates their sites."]}, "run_times": {"this_property": ["Our DFT code, r²SCAN+U single point with Bader charges (27 atoms, 144 k-points, spin-polarised): 4.9 min on 16 vCPUs (Intel Xeon)."]}}